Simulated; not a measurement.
{"formula": "Y2PaMoO8", "space_group": "Cmmm", "property": "magnetic ground state among collinear orders", "method": {"name": "r²SCAN", "program": "dft", "known_error": "On insulators without a U in our tests, it told rightly whether a magnet has a net moment or is an antiferromagnet in 124 of 135, missed measured ordered moments by 0.4 μB on average, and gave an order to 9 of 22 that really have none. Its competing phases and elements may have used any of our builds. Put on one zero, their energies agreed within 0.13 meV per atom in nine of ten, but about one magnetic run in fifty ended in another state."}, "notes": ["The moments are spins alone, and a site's is that within a sphere whose radius is about 0.4 of its atom's shortest bond. That holds only a third to three quarters of a 4d or 5d ion's spin.", "A label such as O3 counts that element's sites, in the structure's order.", "The values with spin–orbit coupling rest on a further run, with no atom moved and the spins started along c. All the others leave it out.", "Few compounds of Pa have been made, so a missing competing phase is likelier than usual."], "caution": "Some of these results are doubtful; see the notes after them.", "structure": {"cell": {"a": 6.964, "b": 7.124, "c": 6.795}, "sites": [["Y", "4k", 0, 0, 0.2565], ["Pa", "2b", 0.5, 0, 0], ["Mo", "2c", 0.5, 0, 0.5], ["O", "4g", 0.1975, 0, 0], ["O", "4h", 0.2293, 0, 0.5], ["O", "8n", 0, 0.3167, 0.2668]], "relaxed_in": "r²SCAN", "starting_structure": "a calculated one from the Alexandria database"}, "values": {"magnetic_order": "antiferromagnetic", "kind_of_order_is_decided_in_this_method": true, "net_moment_μB_per_formula_unit": 0.0, "site_moments_μB": {"Pa": [0.03, -0.03], "Mo": [0.48, -0.48], "O3": [0.03, -0.03]}, "with_spin_orbit": {"sizes_of_spin_moments_μB": {"Mo": 0.48}}, "without_it_on_the_same_k_points": {"sizes_of_spin_moments_μB": {"Mo": 0.48}}, "list_of_orders": [{"order": "the ground state's order (spins opposed in half of the Mo–Mo pairs at 4.98 Å and none at 6.79 Å)", "energy_meV_per_magnetic_atom": -3.7}, {"order": "spins opposed in half of the Mo–Mo pairs at 4.98 Å and all at 6.79 Å", "energy_meV_per_magnetic_atom": -1.0}, {"order": "spins opposed in all of the Mo–Mo pairs at 4.98 Å and none at 6.79 Å", "energy_meV_per_magnetic_atom": -0.1}, {"order": "parallel spins", "energy_meV_per_magnetic_atom": 0}]}, "ground_state": {"method": "r²SCAN", "program": "dft", "energy_above_hull_meV_per_atom": 147}, "notes_on_the_results": {"notes": ["By their coarse meshes of k-points, the list's energies can be several meV off.", "Spins are opposed in half of the Mo–Mo pairs at 4.98 Å and in none at 6.79 Å. The spins form alternating (110) layers, 5.0 Å apart.", "This is the lowest state found from seven collinear starts. The list's distances and energies, per Mo, are from rougher runs with fewer k-points, on the structure relaxed from parallel spins. With the full k-points, and relaxed only where that promised a gain, this state lies 3.7 meV per Mo below parallel spins. Relaxing this order promised next to no gain, so its structure is the one to which the parallel start relaxed. The list leaves out further states, from +2.6 up.", "Without a U, the gap in r²SCAN of a compound with moments on an open d shell can be several times too narrow."]}}